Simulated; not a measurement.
{"formula": "La2AgIn", "space_group": "P4/mmm", "property": "phonon-limited electrical resistivity", "method": {"name": "An attempt at harmonic phonons and their coupling to each spin's electrons by linear response in PBEsol, without spin–orbit coupling", "program": "dft", "known_error": "It leaves out magnons and disorder of the spins, and in our tests it gave 0.24 to 0.79 times the measured resistivities of seven magnets that are ordered at 300 K, and Fe's current a polarisation of 21%, against 77% measured in a film (arXiv:2412.20531)."}, "notes": ["It's in PBEsol since we don't run r²SCAN's linear response on magnets."], "caution": "The crystal's structure or ground state is in some doubt; see the notes after the results.", "structure": {"cell": {"a": 3.807, "c": 8.098}, "sites": [["La", "2g", 0, 0, 0.2402], ["Ag", "1c", 0.5, 0.5, 0], ["In", "1d", 0.5, 0.5, 0.5]], "relaxed_in": "r²SCAN", "starting_structure": "a guess, made by putting other elements into another crystal's structure, and relaxing or resizing it with learned potentials"}, "values": {"resistivity_300K_microohm_cm": null}, "ground_state": {"method": "r²SCAN", "program": "dft", "energy_above_hull_meV_per_atom": 18, "magnetic_order": "ferromagnetic", "kind_of_order_is_decided_in_this_method": false}, "notes_on_the_results": {"notes": ["No value is given. PBEsol loses its moments, so the response would be of another state than the ground state's. Either state may be the real one.", "The remaining notes are on the crystal's structure and ground state.", "Learned potentials relaxed some other structures of this formula and put them higher, and DFT didn't calculate them, so one may still be lower.", "The magnetic order is undecided, since the lowest states are too close to rank with confidence. DFT often gives a metal weak moments that the real one lacks, so this one's may not be real."]}, "run_times": {"this_property": ["PBEsol single point (4 atoms, 72 k-points, spin-polarised): 7 s on 4 vCPUs (Intel Xeon).", "PBEsol relaxation (4 atoms, 294 k-points, 5 steps): 11 s on 4 vCPUs (Intel Xeon).", "PBEsol relaxation, 2 runs (4 atoms, 1,960 k-points): 9 s (spin-polarised, 2 steps) and 11 s (5 steps) on 16 vCPUs (Intel Xeon).", "Together these used 6.5 vCPU-minutes."]}}